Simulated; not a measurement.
{"formula": "BaAu3Al4", "space_group": "P4/mmm", "property": "Mössbauer parameters", "of": {"nucleus": "197Au"}, "method": {"name": "r²SCAN", "program": "dft", "known_error": "Those of linear gold(I) were 11 to 38% too small, and those of square-planar gold(III) up to 1.9 mm/s off, most of all where the measured one is near zero."}, "notes": ["Spin–orbit coupling is left out, which can move the gradients at and beside Au. In our tests it moved some heavy elements' by next to nothing, and Bi's in Bi₂Se₃ by over half.", "The line was fitted to shifts from −1.47 to +2.45 mm/s, so one outside that range may be further off."], "caution": "Some of these results are doubtful; see the notes after them.", "values": {"sites": {"Au1": {"isomer_shift_mm_per_s": null, "quadrupole_splitting_mm_per_s": 1.74, "Vzz_1e21_V_per_m2": 16.4, "asymmetry": 0, "Vzz_axis": "along c"}, "Au2": {"isomer_shift_mm_per_s": null, "quadrupole_splitting_mm_per_s": -0.05}}}, "structure": {"cell": {"a": 4.378, "c": 8.808}, "sites": [["Ba", "1a", 0, 0, 0], ["Au", "1b", 0, 0, 0.5], ["Au", "2h", 0.5, 0.5, 0.1758], ["Al", "4i", 0, 0.5, 0.3357]], "relaxed_in": "r²SCAN", "starting_structure": "a guess, made by putting other elements into a known structure and scaling its cell"}, "ground_state": {"method": "r²SCAN", "program": "dft", "energy_above_hull_meV_per_atom": 23, "magnetic_order": "none"}, "notes_on_the_results": {"notes": ["The parameters are for atoms at rest. Velocities are for the γ ray of 77.3 keV. The splitting has the sign of eQVzz, for the ground level's tabulated quadrupole moment Q of +547 mb (Stone, IAEA, INDC(NDS)-0833, 2021). A site's number counts its element's sites in the structure's order.", "At Au1 the isomer shift comes out as +5.49 mm/s.", "At Au2 the isomer shift comes out as +5.51 mm/s.", "At Au2, a coarser mesh of k-points changes the quadrupole splitting by 0.02 mm/s.", "So its gradient, in 10²¹ V/m², isn't given as a value: Vzz = −0.44 along c and η = 0.", "By Löwdin's projections in the DFT code, Au1's d orbitals hold 9.50 electrons, and dxy + dx²−y² − (dxz + dyz)/2 − dz² is −0.03, with z along the axis of Vzz; Au2's d orbitals hold 9.59 electrons, and dxy + dx²−y² − (dxz + dyz)/2 − dz² is −0.03, with z along the axis of Vzz. These counts move charge from anions to cations, so they compare only between sites with like neighbours, and to about 0.03 electron. A positive imbalance makes Vzz more positive, but uneven p orbitals, which aren't counted, often outweigh it.", "The isomer shift is against a source in Pt, from the density at the nucleus by a straight line that is fitted to the measured shifts of 12 sites. It misses those by nearly a fifth of their range, so the shift isn't given as a value."]}, "run_times": {"this_property": ["r²SCAN single point with electric field gradients (8 atoms, 2,366 k-points): 63 s on 4 vCPUs (Intel Xeon).", "r²SCAN single point with electric field gradients on a coarser k-mesh as a check (8 atoms, 1,152 k-points): 14 s on 4 vCPUs (Intel Xeon).", "r²SCAN single point (8 atoms, 512 k-points): 14 s on 4 vCPUs (AMD EPYC).", "Together these used 6.1 vCPU-minutes."]}}